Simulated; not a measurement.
{"step": "Zr–O + H₂ → Zr–H + H–O", "site": "one of the stack's own Zr–O bonds", "place": "2.1 Å into the amorphous ZrO₂ from interface 1, amorphous ZrO₂ under amorphous SiO₂", "stack": "amorphous ZrO₂ on amorphous SiO₂", "series": ["the reactions of one bond (at Zr6–O191, one of the stack's own Zr–O bonds) in a stack of amorphous ZrO₂ on amorphous SiO₂, by the reagent", "the step X–Y + H₂ → X–H + H–Y (X and Y are the bond's own atoms), at the bonds of one interface in a stack of amorphous ZrO₂ on amorphous SiO₂, at interface 1, amorphous ZrO₂ under amorphous SiO₂"], "model": "The clean cell has 225 atoms and is 11.0 × 11.0 Å in the plane. It repeats 12 Å of amorphous ZrO₂ and 12 Å of amorphous SiO₂, with no vacuum. The periodic stack has 12 Å of amorphous ZrO₂ and 12 Å of amorphous SiO₂, with two abrupt interfaces and no hydrogen. Both glasses were melted and quenched together, with walls to keep their cations from mixing, on the learned potential NEP89, and then annealed on the learned potential PET-MAD, while a restraint kept the layers from polarising along the normal. This one was chosen from 12 that r²SCAN relaxed, by their energies, gaps, built-in fields and odd coordinations. It was made with Hf, of which Zr then replaced all. r²SCAN aged it by keeping whichever of 483 local disturbances lowered it, and relaxed its atoms and its period at a fixed area. It is one model of many possible local structures.", "method": "Plane-wave PAW DFT in our DFT code, with waves that fade out about a cutoff of 510 eV and end at 561, the one k-point (¼, ¼, ¼) and 0.01 eV of Gaussian smearing. A model of springs sketched routes for this step, with its possible partners and the sides from which they meet. PET-MAD and another learned potential followed those, and proposed 2 routes. The meta-GGA r²SCAN took a single point at each one's top, and relaxed the ends of each, with all atoms free in a fixed lattice. It ran a climbing-image nudged elastic band of five inner images on 1 of them. The screened hybrid HSE06 then relaxed that route's ends and band again. The values in the double range-separated hybrid HISS are single points on HSE06's structures. The values in r²SCAN+rVV10 and the GGA RPBE are single points on r²SCAN's structures. The periodic images of each stage's fitted dipole are removed by this study's own model of layered dielectrics. Every functional's start, top and end were solved with a search for lower electronic states. This is one step at one site of one model, and another mechanism can be lower. The energies have no vibrations, tunnelling or temperature.", "known_errors": "Against 10 measured activation energies of H₂'s reaction with dangling bonds and of the H's loss, with zero-point terms, HSE06 was 0.35 eV off on average (16% of their size). That missed our marks, but beat predicting no change between like cases. The others' mean misses were: HISS 0.36 eV (17%), r²SCAN 0.39 eV (18%). At the Si and Ge of a channel, its barriers counted from H₂ in the gas were on average 0.33 eV too low (21%), and its energies to free an H atom 0.48 eV too high (18%). Some of the measured barriers count from H₂ dissolved in the oxide, which could move that first error by 0.1 eV (6%) either way. Those are all in Si, SiGe, SiC or SiO₂, and no other material's, passivant's or step's energy was checked. In 162 cases drawn at random, a wider search from another seed found a top over 0.1 eV lower in r²SCAN for 11, by up to 1.05 eV (65% of its barrier). In 124 cases, VASP's r²SCAN barrier on the same structures differed by 0.01 eV on average (0.9%).", "conventions": "The reaction energy is the end's less the start's. Each is this route's own local minimum, with the reactants or the products side by side, and their lowest form can lie well under it. Atoms keep their numbers in the clean stack, but for added ones and the site's own H, which follow those, and z runs across the layers. Each near atom is given in one periodic image, so a bond may cross the cell's edge. An IAO charge is an atom's charge in our DFT code's intrinsic atomic orbitals.", "bonds_in_HSE06": {"broken": ["Zr6–O191", "H226–H227"], "formed": ["Zr6–H226", "Zr35–O43", "Zr35–H226", "O191–H227"]}, "barrier_eV": {"HSE06": 2.16, "HISS": 2.25, "r²SCAN": 2.25, "r²SCAN+rVV10": 2.23, "RPBE": 2.26}, "reverse_barrier_eV": {"HSE06": 0.34, "HISS": 0.37, "r²SCAN": 0.33, "r²SCAN+rVV10": 0.32, "RPBE": 0.33}, "reaction_energy_eV": {"HSE06": 1.83, "HISS": 1.88, "r²SCAN": 1.92, "r²SCAN+rVV10": 1.91, "RPBE": 1.93}, "eV over the neutral site alone and H₂ in the gas": {"start": {"HSE06": 0.08, "HISS": 0.06, "r²SCAN": -0.01, "r²SCAN+rVV10": -0.12, "RPBE": 0.28}, "top": {"HSE06": 2.25, "HISS": 2.31, "r²SCAN": 2.24, "r²SCAN+rVV10": 2.11, "RPBE": 2.54}, "end": {"HSE06": 1.91, "HISS": 1.94, "r²SCAN": 1.91, "r²SCAN+rVV10": 1.79, "RPBE": 2.21}}, "agreement_of_the_functionals": {"spread_of_the_barrier": "0.10 eV, or 5% of HSE06's barrier", "all_give_the_reaction_energy_one_sign": true}, "paths": {"HSE06": {"distance_along_it_angstrom": [0.0, 1.99, 3.49, 5.16, 7.07, 8.47, 9.63], "uncorrected_energy_eV": [0.0, 0.17, 0.27, 0.32, 0.72, 2.17, 1.84], "lengths_angstrom": {"Zr6–O191": [2.38, 2.37, 2.38, 2.37, 2.42, 2.73, 2.98], "Zr6–H226": [6.77, 5.32, 4.58, 3.51, 2.51, 1.88, 1.84], "Zr35–O43": [2.83, 2.93, 2.84, 2.72, 2.68, 2.54, 2.52], "Zr35–H226": [6.78, 5.58, 5.05, 4.24, 3.11, 2.52, 1.91], "O191–H227": [5.6, 4.7, 3.52, 2.66, 1.96, 1.03, 0.97], "H226–H227": [0.74, 0.74, 0.74, 0.74, 0.74, 1.4, 2.68]}}, "r²SCAN": {"distance_along_it_angstrom": [0.0, 1.61, 3.48, 5.07, 6.89, 8.49, 9.62], "uncorrected_energy_eV": [0.0, 0.12, 0.25, 0.31, 0.67, 2.26, 1.93], "lengths_angstrom": {"Zr6–O191": [2.37, 2.37, 2.37, 2.37, 2.39, 2.7, 2.92], "Zr6–H226": [6.75, 5.5, 4.38, 3.57, 2.6, 1.89, 1.85], "Zr35–O43": [2.89, 2.98, 2.91, 2.79, 2.73, 2.53, 2.55], "Zr35–H226": [6.81, 5.73, 4.96, 4.34, 3.23, 2.46, 1.91], "O191–H227": [5.58, 4.91, 3.56, 2.67, 2.02, 1.04, 0.97], "H226–H227": [0.74, 0.74, 0.74, 0.74, 0.74, 1.39, 2.63]}}}, "hydrogen's_vibrations_in_r²SCAN": {"moving_atoms_with_all_others_held": ["H226", "H227"], "harmonic_modes_per_cm": {"start": [187, 244, 289, 310, 370, 4396], "top": ["320i", 1013, 1103, 1195, 1593, 2374], "end": [431, 899, 1007, 1318, 1880, 3587], "H₂ in the gas": [4437]}, "zero_point_energy_to_add_eV": {"barrier": {"H": 0.092, "D": 0.065}, "top_over_H₂_in_the_gas": {"H": 0.18, "D": 0.12}, "reverse_barrier": {"H": -0.114, "D": -0.081}, "reaction_energy": {"H": 0.206, "D": 0.146}}}, "rates": {"about": "Estimates as (kT/h) exp(−barrier/kT), with any zero-point term above, and with no entropy or tunnelling. They are for atoms that already lie as at that end, so the supply of a reactant isn't in them. A barrier under 0.15 eV has none, nor has a path with no top between its ends, or an end that is held or that lies over a dip. The isotope ratio is from the harmonic partition functions of the modes above. An error of 0.1 eV is a factor of 18 at 125 °C, and of 6 at 400 °C.", "forward at 125 °C": {"log10_per_second": {"HSE06": -15.6, "HISS": -16.7, "r²SCAN": -16.7, "r²SCAN+rVV10": -16.5, "RPBE": -16.9}, "spread_in_decades": 1.3, "rate_over_that_with_D_for_every_moving_H": 1.2}, "forward at 400 °C": {"log10_per_second": {"HSE06": -3.7, "HISS": -4.4, "r²SCAN": -4.4, "r²SCAN+rVV10": -4.2, "RPBE": -4.5}, "spread_in_decades": 0.8, "rate_over_that_with_D_for_every_moving_H": 1.6}, "reverse at 125 °C": {"log10_per_second": {"HSE06": 10.1, "HISS": 9.7, "r²SCAN": 10.2, "r²SCAN+rVV10": 10.3, "RPBE": 10.2}, "spread_in_decades": 0.6, "rate_over_that_with_D_for_every_moving_H": 3.2}, "reverse at 400 °C": {"log10_per_second": {"HSE06": 11.5, "HISS": 11.2, "r²SCAN": 11.5, "r²SCAN+rVV10": 11.6, "RPBE": 11.5}, "spread_in_decades": 0.4, "rate_over_that_with_D_for_every_moving_H": 2.2}}, "electrons_in_HSE06": {"gap of amorphous ZrO₂, eV": 5.06, "start": {"iao_charges": {"H226": 0.03, "H227": -0.03, "Zr6": 1.64, "O191": -0.89}}, "top": {"iao_charges": {"H226": -0.25, "H227": 0.38, "Zr6": 1.42, "O191": -0.79}, "localised orbitals over the valence edge of amorphous ZrO₂": [{"eV": 1.03, "spin": "both", "filling": 1.0, "largest_shares": {"H226": 0.41, "O79": 0.08, "Zr6": 0.08, "O98": 0.07}}]}, "end": {"iao_charges": {"H226": -0.2, "H227": 0.43, "Zr6": 1.47, "O191": -0.79}, "localised orbitals over the valence edge of amorphous ZrO₂": [{"eV": 0.61, "spin": "both", "filling": 1.0, "largest_shares": {"H226": 0.35, "O79": 0.17, "O171": 0.07, "Zr6": 0.06}}]}}, "ends_in_HSE06": {"start": [{"atom": "H226", "bonds_angstrom": {"H227": 0.744}}, {"atom": "H227", "bonds_angstrom": {"H226": 0.744}}, {"atom": "Zr6", "bonds_angstrom": {"O107": 2.069, "O80": 2.126, "O171": 2.136, "O98": 2.138, "O77": 2.16, "O119": 2.218, "O191": 2.376}}, {"atom": "O191", "bonds_angstrom": {"Si153": 1.613, "Zr24": 2.115, "Zr6": 2.376}, "bond_angles_degrees": [98.5, 119.2, 136.2]}], "end": [{"atom": "H226", "bonds_angstrom": {"Zr6": 1.844, "Zr35": 1.91}, "bond_angles_degrees": [118.2]}, {"atom": "H227", "bonds_angstrom": {"O191": 0.967}}, {"atom": "Zr6", "bonds_angstrom": {"H226": 1.844, "O107": 2.028, "O171": 2.082, "O119": 2.143, "O98": 2.172, "O80": 2.234, "O77": 2.284}}, {"atom": "O191", "bonds_angstrom": {"H227": 0.967, "Si153": 1.67, "Zr24": 2.333}, "bond_angles_degrees": [105.0, 113.4, 134.0]}]}, "near_atoms_in_HSE06_angstrom": {"start": {"H227": [-4.11, -0.11, 2.51], "O191": [1.11, 0.21, 0.51], "H226": [-3.64, 0.38, 2.83], "Si153": [1.4, -1.07, 1.44], "O98": [0.41, -1.86, -1.16], "Zr6": [1.23, -0.02, -1.85], "O80": [0.6, 1.92, -1.27], "Zr24": [1.43, 2.3, 0.64], "O164": [0.15, -1.68, 2.26], "O162": [-0.39, 2.53, 1.6], "O43": [-2.36, -1.46, -1.17], "O180": [2.33, -2.04, 0.51], "O79": [-1.78, 1.03, -2.15], "O206": [-0.78, 0.49, 3.24], "O210": [-2.89, 1.59, 0.23], "O77": [3.29, 0.07, -1.22], "O58": [2.43, -0.64, 2.66], "O171": [0.04, -0.66, -3.5], "Zr3": [-0.93, 2.87, -2.28], "Zr35": [-1.89, -0.25, -3.69], "O72": [2.69, 2.22, 2.13], "O119": [2.32, -1.63, -2.92], "O107": [2.11, 1.18, -3.29], "O44": [-2.47, 2.5, 2.99], "O161": [4.53, 0.5, 1.39], "O47": [-4.71, -1.1, -0.13], "O76": [-4.32, -2.62, 3.53], "O200": [-4.61, 0.53, 5.56]}, "top, those over 0.1 Å from the start": {"H227": [0.0, 0.0, 0.0], "O191": [0.79, 0.13, 0.64], "H226": [-0.53, 0.0, -1.3], "Si153": [1.32, -1.17, 1.53], "O98": [0.41, -1.99, -1.18], "Zr6": [1.19, -0.06, -2.05], "O164": [0.11, -1.78, 2.4], "O79": [-2.11, 1.32, -2.1], "O210": [-3.0, 1.48, 0.43], "O77": [3.19, 0.11, -1.14], "O171": [0.02, -0.68, -3.66], "Zr35": [-1.91, -0.23, -3.39], "O72": [2.65, 2.11, 2.06]}, "end, those over 0.1 Å from the start": {"H227": [-0.24, 0.17, 0.75], "O191": [0.73, 0.13, 0.76], "H226": [-0.7, 0.06, -1.89], "Si153": [1.32, -1.19, 1.59], "Zr6": [1.11, -0.06, -2.18], "Zr24": [1.43, 2.34, 0.52], "O164": [0.12, -1.81, 2.45], "O180": [2.22, -2.01, 0.55], "O79": [-2.26, 1.4, -2.13], "O210": [-2.97, 1.42, 0.44], "O77": [3.13, 0.14, -1.12], "O171": [0.04, -0.71, -3.84], "Zr3": [-0.99, 2.94, -2.3], "Zr35": [-1.88, -0.23, -3.36], "O72": [2.64, 2.1, 2.04], "O107": [2.12, 1.22, -3.39], "O47": [-4.83, -1.11, -0.18]}}, "run_times": ["r²SCAN relaxation in our DFT code (225 atoms): 62 s on 16 vCPUs (AMD EPYC).", "r²SCAN single point with a search for lower states in our DFT code (225 atoms): 164 s on 16 vCPUs (AMD EPYC).", "sketches of the reaction's routes from a model of springs: 3 s on 2 vCPUs (AMD EPYC).", "searches for saddles and their ends with a learned potential, and not DFT (227 atoms): 5 s on one shared H100.", "r²SCAN single point in our DFT code, 2 runs (227 atoms): 101 to 119 s each on 16 vCPUs (Intel Xeon).", "r²SCAN relaxation of a reaction's end in our DFT code, 2 runs (227 atoms): 358 to 1,179 s each on 16 vCPUs (Intel Xeon).", "search of the reaction's routes with the learned potential PET-MAD (227 atoms): 792 s on 16 vCPUs (AMD EPYC).", "r²SCAN relaxation of a reaction's end in our DFT code, 2 runs (227 atoms): 12 to 18 s each on one H100.", "r²SCAN elastic band in our DFT code (227 atoms): 64 s on one H100.", "r²SCAN single point with a search for lower states in our DFT code, 3 runs (227 atoms): 12 to 17 s each on one H100.", "HSE06 relaxation in our DFT code (225 atoms): 460 s on 16 vCPUs (AMD EPYC).", "HSE06 single point with a search for lower states in our DFT code (225 atoms): 636 s on 32 vCPUs (AMD EPYC).", "HSE06 relaxation of a reaction's end in our DFT code, 2 runs (227 atoms): 18 to 19 s each on one H100.", "HSE06 elastic band in our DFT code (227 atoms): 154 s on one H100.", "HSE06 single point with a search for lower states in our DFT code, 3 runs (227 atoms): 38 to 40 s each on one H100.", "HISS single point with a search for lower states in our DFT code, 3 runs (227 atoms): 64 to 68 s each on one H100.", "HISS single point with a search for lower states in our DFT code (225 atoms): 663 s on 32 vCPUs (AMD EPYC).", "RPBE single point with a search for lower states in our DFT code, 3 runs (227 atoms): 10 to 14 s each on one H100.", "RPBE single point with a search for lower states in our DFT code (225 atoms): 156 s on 16 vCPUs (Intel Xeon).", "r²SCAN+rVV10 single point with a search for lower states in our DFT code, 3 runs (227 atoms): 11 to 13 s each on one H100.", "r²SCAN+rVV10 single point with a search for lower states in our DFT code (225 atoms): 294 s on 16 vCPUs (Intel Xeon).", "r²SCAN displacements of hydrogen in our DFT code, 3 runs (227 atoms): 356 to 477 s each on 16 vCPUs (Intel Xeon, Intel Xeon 6975P-C)."]}